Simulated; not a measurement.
{"formula": "Cs2NaEuBr6", "space_group": "Fm-3m", "property": "relaxed structure and formation energy", "method": {"name": "r²SCAN+rVV10", "program": "dft"}, "notes": ["A learned potential took the relaxation's first steps, and DFT finished it. No distortion of lower symmetry was looked for, except any that an order of spins or orbitals brings, so the crystal may be unstable against one.", "The hull is built from a list of measured and predicted phases of these elements, in the same method. Most of those were relaxed by a learned potential and then loosely by DFT, which in a few left the potential's cell as it was.", "Our list of phases has no other structure of this formula, so none was compared.", "r²SCAN puts Eu's filled 4f levels too high, which narrows the gap of a compound of divalent Eu or closes it, and its volume can be 5% too small. It also binds trivalent Eu too weakly, by about 0.6 eV for each Eu atom beyond its usual error, in our test against measurement.", "Its gap is called direct or indirect in the zone of the magnetic cell, which is twice as large as the crystal's primitive cell and folds its bands.", "Beside the open 4f shell of trivalent Ce, Eu or Yb, the gap in r²SCAN+rVV10 usually opens at the 4f levels, and was 4 to 8 times too narrow in our tests on five oxides.", "r²SCAN+rVV10 can choose the wrong magnetic order, or give one to a crystal that really has none."], "caution": "Some of these results are doubtful; see the notes after them.", "structure": {"cell": {"a": 11.305}, "sites": [["Cs", "8c", 0.25, 0.25, 0.25], ["Na", "4a", 0, 0, 0], ["Eu", "4b", 0.5, 0.5, 0.5], ["Br", "24e", 0.2505, 0, 0]], "relaxed_in": "r²SCAN+rVV10", "before_relaxation": {"source": "a calculated one from the Alexandria database", "space_group": "Fm-3m", "cell": {"a": 11.617}, "sites": [["Cs", "8c", 0.25, 0.25, 0.25], ["Na", "4a", 0, 0, 0], ["Eu", "4b", 0.5, 0.5, 0.5], ["Br", "24e", 0.2521, 0, 0]]}}, "values": {"formation_energy_eV_per_atom": -1.961, "energy_above_hull_meV_per_atom": 0, "cohesive_energy_eV_per_atom": 3.36, "band_gap_eV": 0.29, "gap_is_direct": false, "least_direct_gap_eV": 0.32, "density_g_per_cm3": 4.23, "volume_Å3_per_atom": 36.12, "magnetic_order": "antiferromagnetic", "kind_of_order_is_decided_in_this_method": false, "net_moment_μB_per_formula_unit": 0.0, "dimensions_of_bonding": 3, "is_polar": false, "nearest_neighbours_Å": {"Eu–Br": 2.82, "Na–Br": 2.83, "Cs–Br": 4.0}, "neighbours": {"Cs": "12 Br at 4.00 Å [CsBr₁₂ cuboctahedron]", "Na": "6 Br at 2.83 Å [NaBr₆ octahedron]", "Eu": "6 Br at 2.82 Å [EuBr₆ octahedron]", "Br": "1 Eu at 2.82 Å, 1 Na at 2.83 Å and 4 Cs at 4.00 Å"}, "lowest_mixture_of_other_formulas": [{"formula": "Cs2EuBr5", "space_group": "Pnma", "share_of_atoms": 0.8, "formation_energy_eV_per_atom": -1.999, "structure_is_by_analogy": true}, {"formula": "NaBr", "space_group": "Fm-3m", "share_of_atoms": 0.2, "formation_energy_eV_per_atom": -1.8, "structure_is_from": "the Materials Project"}], "energy_above_that_mixture_meV_per_atom": -2}, "notes_on_the_results": {"notes": ["Through its 6 Br, Na shares corners with 6 Eu. Through its 6 Br, Eu shares corners with 6 Na. That count leaves out Cs.", "The formation energy is relative to bcc Cs, bcc Na, distorted bcc Eu (antiferromagnetic in r²SCAN+rVV10) and solid Br₂.", "The relaxed crystal is itself among the listed phases, one built by analogy with a form of Cs₂NaNdBr₆.", "Its Eu has a moment of about 6 μB, which marks it as trivalent, or nearly so. The real trivalent ion has no moment in its ground state, since its orbital moment, which is left out here, cancels its spin. r²SCAN+rVV10 also puts its one empty majority-spin 4f level at or just above the Fermi level, which closes any real gap or makes it far too narrow.", "The magnetic order is undecided, since the lowest states are too close to rank with confidence. The spins lie 7.9 Å or more apart and hardly couple, so they would be paramagnetic at all but the lowest temperatures.", "A distortion to a lower symmetry strains the crystal by up to 1.4%, which is averaged out in the structure that is given."], "on_the_method": {"known_error": "On compounds with a large volume per atom in our tests, it missed measured formation enthalpies by 0.06 eV per atom and volumes by 1.7% on average. Its competing phases and elements may have used any of our builds. Put on one zero, their energies agreed within 0.13 meV per atom in nine of ten, but about one magnetic run in fifty ended in another state."}}, "run_times": {"relaxation_and_ground_state": ["The learned potential PET-OMat, first guess at the structure, which DFT may not use (10 atoms): 7 s on 4 vCPUs (Intel Xeon).", "r²SCAN+rVV10 single point, 8 runs (10 atoms, spin-polarised): from 38 s (128 k-points, light settings) to 74 s (4×4×4 k-mesh, light settings) on 4 vCPUs (Intel Xeon), summing to 7.3 min.", "r²SCAN+rVV10 single point, 2 runs (20 atoms, spin-polarised, light settings): 15 s (64 k-points) and 27 s (54 k-points) on 16 vCPUs.", "r²SCAN+rVV10 relaxation, 4 runs (spin-polarised): from 20 s (10 atoms, 7×7×7 k-mesh, 2 steps) to 3.2 min (20 atoms, 196 k-points, 2 steps) on 16 vCPUs, summing to 7.7 min.", "r²SCAN+rVV10 single point, 4 runs (10 atoms, spin-polarised, light settings): from 20 s (98 k-points) to 26 s (80 k-points) on 4 vCPUs (Intel Xeon), summing to 91 s.", "r²SCAN+rVV10 single point, 3 runs (20 atoms, spin-polarised): from 6 s (49 k-points, light settings) to 18 s (48 k-points, light settings) on 16 vCPUs, summing to 32 s.", "r²SCAN+rVV10 relaxation, 2 runs (10 atoms, spin-polarised): 7 s (5×5×5 k-mesh, 2 steps) and 30 s (4×4×4 k-mesh, 5 steps) on 16 vCPUs.", "r²SCAN+rVV10 single point with band energies, 2 runs (20 atoms, 64 k-points, spin-polarised): 17 s (bands at 29 k-points) and 19 s (bands at 8 k-points) on 16 vCPUs.", "Together these used 3.3 vCPU-hours."]}}